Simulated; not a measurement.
{"formula": "Ba2ZnSi2O7", "space_group": "C2/c", "property": "relaxed structure and ground state", "method": {"name": "r²SCAN+rVV10", "program": "dft", "in_general": "The crystal is relaxed with density functional theory in a plane-wave PAW code, using r²SCAN+rVV10, with spin. That is r²SCAN, a meta-GGA functional, with the nonlocal rVV10 term for dispersion forces. DFT starts from a learned potential's guess (PET-MAD or PET-OMat) where that lies near the starting structure, and from the starting structure too where the guess goes far. A few collinear magnetic orders are tried wherever a moment survives, and the relaxation keeps the starting symmetry unless such an order lowers it. All this is at 0 K, for perfectly ordered crystals, without zero-point energy, spin–orbit coupling or a Hubbard U."}, "values": {"volume_Å3_per_atom": 14.68, "density_g_per_cm3": 4.79, "formation_energy_eV_per_atom": -3.046, "cohesive_energy_eV_per_atom": 6.02, "band_gap_eV": 4.76, "least_direct_gap_eV": 4.87, "magnetic_order": "none"}, "structure": {"cell": {"a": 8.408, "b": 10.68, "c": 8.419, "beta": 111.27}, "sites": [["Ba", "8f", 0.2257, 0.0432, 0.4732], ["Zn", "4e", 0, 0.7411, 0.25], ["Si", "8f", 0.1146, 0.2824, 0.1372], ["O", "4e", 0, 0.3342, 0.25], ["O", "8f", 0.0285, 0.3539, 0.9551], ["O", "8f", 0.1099, 0.1323, 0.132], ["O", "8f", 0.1978, 0.1563, 0.7635]], "relaxed_in": "r²SCAN+rVV10", "starting_structure": "a measured one from the Crystallography Open Database", "before_relaxation": {"space_group": "C2/c", "cell": {"a": 8.434, "b": 10.722, "c": 8.436, "beta": 111.3}, "sites": [["Ba", "8f", 0.226, 0.0427, 0.4738], ["Zn", "4e", 0, 0.7414, 0.25], ["Si", "8f", 0.114, 0.2821, 0.137], ["O", "4e", 0, 0.3332, 0.25], ["O", "8f", 0.0284, 0.3528, 0.9561], ["O", "8f", 0.1099, 0.1327, 0.1321], ["O", "8f", 0.1998, 0.1569, 0.7656]]}}, "measured": ["Measured at an unlisted temperature: a = 8.434 Å, b = 10.722 Å, c = 8.436 Å and β = 111.30° (Kaiser and Jeitschko, Zeitschrift für Kristallographie - New Crystal Structures 217, 25, 2002; COD 8100589). The relaxed volume is 0.9% smaller. In the measured cell, the relaxed fractional coordinates put every atom within 0.03 Å of its measured place."], "notes_on_the_results": {"notes": ["Relaxed Ba₂ZnSi₂O₇: space group C2/c, 24 atoms in the primitive cell, 14.68 Å³ per atom, 4.79 g/cm³", "Neighbours: Ba has 8 O at 2.68 to 2.93 Å. Zn has 4 O (2 at 1.94 and 2 at 1.96 Å) [ZnO₄ tetrahedron, angles 100 to 117°]. Si has 4 O (1 at 1.60, 2 at 1.63 and 1 at 1.67 Å) [SiO₄ tetrahedron, angles 103 to 116°]. O1 has 2 Si at 1.67 Å (141° apart) and 2 Ba at 2.93 Å. O2 and O4 have 1 Si at 1.63 Å, 1 Zn at 1.94 to 1.96 Å (Si–O–Zn 117°) and 2 Ba at 2.72 to 2.83 Å. O3 has 1 Si at 1.60 Å and 3 Ba (1 at 2.68, 1 at 2.80 and 1 at 2.84 Å). The shortest Zn–Si distance is 3.06 Å, Si–Si 3.16 Å, Ba–Si 3.37 Å and Ba–Zn 3.87 Å.", "Formation energy: −3.046 eV per atom, from bcc Ba (space group Im-3m), hcp Zn (space group P6_3/mmc), Si (space group Fd-3m) and O₂ molecules.", "Magnetism: no moments survive from a start with parallel spins.", "Band gap (r²SCAN+rVV10): 4.76 eV, indirect, from the zone-boundary point k = (0, 1, 0) to Γ. The least direct gap is 4.87 eV, at Γ. Here k is in the reciprocal axes of the conventional cell."]}, "run_times": {"this_calculation": ["The learned potential PET-MAD, first guess at the structure, which DFT may not use (24 atoms): 10 s on 4 vCPUs (Intel Xeon).", "r²SCAN+rVV10 single point, 2 runs (24 atoms): 8 s (120 k-points) and 13 s (30 k-points, spin-polarised) on 16 vCPUs (AMD EPYC).", "r²SCAN+rVV10 relaxation (24 atoms, 30 k-points, 6 steps): 15 s on 16 vCPUs (Intel Xeon).", "r²SCAN+rVV10 single point with band energies, 2 runs (24 atoms, 30 k-points): 5 s (bands at 10 k-points) and 9 s (bands at 76 k-points) on 16 vCPUs (AMD EPYC).", "Together these used 14 vCPU-minutes."]}}